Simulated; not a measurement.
{"formula": "Ti2WSn", "space_group": "P4/mmm", "property": "optical response and colour of a metal", "method": {"name": "r²SCAN", "program": "dft", "known_error": "In our tests on 21 metals, its reflectance near 633 nm missed the measured one by 4 percentage points in the median, but by 19 to 28 in copper, TiN and AuAl₂, and in an earlier test by 38 in VN."}, "notes": ["The spectrum is that of independent particles, without local fields or spin–orbit coupling. The free electrons' damping isn't calculated, but taken as 0.1 eV. The transitions between bands are smeared by 0.1 eV, and their lifetimes, which would smooth peaks and dips, are left out.", "A reflectance is a flat surface's at normal incidence, and the colour is that of its mirror reflection in daylight. They and ε are means over polarisations. The film is free-standing and has that mean ε, and the sunlight is AM1.5G. The sphere is far smaller than the wavelength, and a value for a range is a mean over photon energy.", "The lowest plasmon is taken as the first energy at which ε₁ rises through zero with an ε₂ under 2, or under 5 if that zero is sharp. The strongest peak of energy loss can lie far higher. Over 8 eV ε₁ often grazes zero, so the plasmon can be many eV wide, and another zero could have counted. Its energy hasn't been tested against measurement."], "structure": {"cell": {"a": 4.426, "c": 3.48}, "sites": [["Ti", "2e", 0, 0.5, 0.5], ["W", "1a", 0, 0, 0], ["Sn", "1c", 0.5, 0.5, 0]], "relaxed_in": "r²SCAN", "starting_structure": "a calculated one from the Alexandria database"}, "values": {"unscreened_plasma_energy_of_free_electrons_eV": 2.97, "least_unscreened_plasma_energy_over_polarisations_eV": 2.74, "polarisation_of_plasmon_and_onset": "along c", "lowest_plasmon_eV": 18.01, "interband_onset_eV": null, "reflectance_percent": {"450 nm": 53, "550 nm": 54, "633 nm": 57, "650 nm": 57}, "permittivity_at_633_nm": {"ε1": 3.5, "ε2": 28}, "interband_ε2": {"0.5 eV": 42, "0.75 eV": 36, "1 eV": 31, "1.25 eV": 33, "1.5 eV": 32, "2 eV": 26, "3 eV": 18, "5 eV": 11}, "colour_CIELAB": {"L*": 79, "a*": 1, "b*": 1, "C*": 1}, "sunlight_absorbed_by_an_opaque_piece_percent": 44, "daylight_through_a_10_nm_film_percent": 18, "width_of_hyperbolic_range_eV": 0.0, "absorption_of_a_small_sphere_in_water_um2_per_um3": {"400 to 700 nm": 11, "700 to 1350 nm": 3.7}, "mean_interband_ε2_from_800_to_2500_nm": 34}, "ground_state": {"method": "r²SCAN", "program": "dft", "energy_above_hull_meV_per_atom": 73, "magnetic_order": "none"}, "notes_on_the_results": {"notes": ["The free electrons' plasma energy is 2.97 eV (2.7 across c and 3.4 along c). The plasmon is given for light polarised along c, where the crystal conducts best. That polarisation's ε₁ first rises through zero at 0.63 eV, but with an ε₂ of 39 that is too damped to count as a plasmon. The lowest zero that is sharp, or has little loss, is the plasmon at 18.01 eV.", "For light polarised along c, the ε₂ of the transitions between bands is already over 1 at 0.3 eV, the lowest energy that is looked at, so no onset is given. A clear window, in which it stays under 1 just above the plasmon, is looked for only where the plasmon lies under 5 eV.", "The absorption of a small sphere of it in water has no strong, clear peak between 0.5 and 5 eV, but rises to 46 μm² per μm³ by 5 eV. The sphere's plasmon needs ε₁ near −3.5 and a small ε₂.", "From 4.49 eV to 5.11 eV, ε₁ is negative for one polarisation and positive for another, and that is the widest of several such stretches. But to count as hyperbolic it has to be larger in size than ε₂ in both, and no such range is 0.05 eV wide. Within that stretch it comes nearest at 4.56 eV, where ε is −1.7 + 16i across c and 1.5 + 13i along c."]}, "run_times": {"this_property": ["r²SCAN single point with independent-particle optics (4 atoms, 882 k-points, 441-point k-mesh for the optics, 63 bands, k·p interpolation between the k-points): 29 s on 4 vCPUs (AMD EPYC)."]}}